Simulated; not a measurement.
{"film": "amorphous In–Ga–Zn oxide (In:Ga:Zn = 1:1:2)", "defect": "one H in an oxygen vacancy", "method": "Plane-wave PAW DFT in VASP 6.6.1, with the potentials In_d, Ga_d_GW, Zn, O and H, at 450 eV, in a periodic amorphous cell of about 72 metal atoms, made self-consistent at the one k-point (¼, ¼, ¼). Each run begins with a rough one in PBEsol, which in a charged cell gives a BRMIX warning, as it starts from neutral atoms. Every run is a single point at a structure that r²SCAN relaxed in our DFT code, in a cell that a learned potential had quenched. A defect's structure is a minimum from a search about one site. It needn't be the lowest there, nor its charge the stable one. The cell has one defect for about 100 O, and a uniform background cancels any charge. Its O are matched to the perfect film's by the least movement, which also names any vacant site, and a distance from the defect is from the nearest of that site and its H. r²SCAN and LAK are meta-GGAs, and HSE06 is a screened hybrid. A hyperfine coupling, as ESR or ENDOR sees it, is between the cell's one unpaired electron and a nucleus, with the atoms at rest, scalar relativity and no spin–orbit coupling. It has an isotropic (Fermi contact) part and a dipolar one, and its principal values include both. The core's polarisation is included for O, and left out for the metals. The nuclear g-factors are 5.586 for ¹H, −0.758 for ¹⁷O, 1.231 for ¹¹⁵In, 1.344 for ⁶⁹Ga and 0.350 for ⁶⁷Zn, from PySCF's table. An atom's spin is that within its own sphere, so the atoms' spins add up to less than one, and H's small sphere holds only about 37% of a neutral H atom's. The spread is the share of the atoms over which the spin lies, by the participation ratio of their spins' sizes. The pattern's standard deviation is that in field of all the ESR lines together, resolved splittings included, from the couplings of all the cell's In, Ga and H, taken as those isotopes, over all directions, at a g of 2 and in a much greater field. It isn't one line's width, and where one nucleus gives most of it, ESR may see separate lines. In, Ga and Zn count as bonded to O within 2.65, 2.35 and 2.5 Å, and to H within 2.45, 2.2 and 2.25, and H to O within 1.3.", "film's_making": "The film is modelled by 8 cubic, periodic and stoichiometric cells of 162 atoms, with no surface and no hydrogen of their own. A learned potential cooled each from a melt, at 30 K/ps from 1,900 to 700 K, at no pressure. Most compositions were cooled more slowly, but those like this one then tend to crystallise. r²SCAN relaxed the cells to zero pressure, though a cube keeps a shear stress of about 1 GPa, and aged them: it put a vacancy (neutral, and +2) or a proton at each O, or a hydride beside each metal atom, relaxed, undid that and relaxed again, and kept any form that was over 0.04 eV lower with no O–O or metal–metal bond. A wider search can still find lower ones. A sputtered or ALD film isn't made so, and its structure may differ.", "known_errors": "Such a form is almost never the stable one, and many sites have none. Of about 2,100, 99% lay over the mean of the two neighbouring charges in HSE06, and a neutral H atom by 1.7 to 3.2 eV. In eight small radicals in r²SCAN, each element's largest principal values were on average within 3% of those of PySCF with all electrons. In another, whose spin lies in a p orbital of O, r²SCAN's isotropic part there was 50% too large, and HSE06's 4%. At a Zn with spin in its d shell, the core's term that is left out can exceed the isotropic coupling. In six defects' cells in r²SCAN, four k-points moved the largest isotropic coupling by at most 3%, though in three the gap closed, so a larger cell, which wasn't tried, might not hold the electron so. LAK's and HSE06's values are at r²SCAN's structure, and would differ at their own. No second code has repeated a film.", "lab_check": "Against the largest principal values at ten nuclei, of interstitial Zn in ZnSe, H in CaF₂, muonium in MgO and the radicals ZnH, GaO and InO, HSE06's median miss was 5%, with eight within 30%, which passes our bars of 15% and three quarters. r²SCAN's was 5%, and LAK's 6%. But the only Ga and In among them, in GaO and InO, were 46 and 68% too small in HSE06, 30 and 44% in r²SCAN, and 10 and 12% in LAK. We found no measured coupling of a vacancy, or in a film.", "series": "Hyperfine couplings: single H atoms in oxygen vacancies in amorphous In–Ga–Zn oxide (In:Ga:Zn = 1:1:2)", "cell": {"name": "cell 7, site 125", "atoms_with_no_defect": "In18 Ga18 Zn36 O90", "side_Å": 12.91, "film's_density_g/cm³": 5.67}, "charge": "0", "hydrogen_is": "H on metal", "metals_about_the_vacant_site_in_the_perfect_film": "InZn2", "atoms_within_4_Å_of_the_defect_or_described_below,_by_their_numbers_in_this_cell,_xyz_in_Å": "the vacant site: -3.72 0.10 2.91; H 161: 0.00 0.00 0.00; In 2: -3.20 0.54 1.46; Zn 39: 0.45 -0.01 1.63; Zn 50: -0.86 -1.52 0.00; Zn 41: -5.36 1.43 3.34; O 112: -1.39 0.23 2.45; Zn 53: -1.83 -0.82 4.06; O 159: 0.65 -1.98 1.51; O 130: -6.40 -0.24 2.75; O 106: -2.01 1.03 4.80; O 74: -1.38 -1.11 -2.30; O 157: -2.83 -1.62 0.63; O 120: -2.45 1.76 -0.06; Zn 40: -5.92 -2.01 3.50; O 109: -4.98 1.18 0.18; O 103: -4.79 3.09 2.42; O 96: -1.95 -2.69 3.22; Ga 24: -3.05 -3.08 1.82; Zn 70: -6.28 -0.15 0.59; Ga 18: -0.77 1.82 3.58; O 90: 0.99 1.07 3.16; O 93: -0.62 -3.35 -0.83; O 99: 3.24 -0.60 1.20; O 150: -5.66 2.13 5.09; O 107: 1.33 -2.08 -2.60; O 151: 2.90 1.64 -1.33; Ga 25: -1.29 0.34 -3.37; O 133: -1.55 2.99 2.35; Ga 29: -1.64 3.26 0.51; O 88: -2.38 -1.88 5.75; O 113: -4.79 -3.44 2.47; Ga 31: -0.46 -2.64 -2.59; O 125: -5.24 -2.40 5.28; O 160: 0.62 0.79 -3.64; Ga 30: 3.79 0.43 -0.25; In 0: 2.65 -2.65 1.14; O 97: -0.36 3.89 -0.61; In 11: 4.42 0.20 2.82", "about_this_form": ["In r²SCAN this form's highest filled level lies over the conduction edge or within 0.3 eV of it, so in a larger cell the band may take its electrons."], "electrons": "one more than O²⁻, OH⁻, H⁻ and H₂ need", "spin's_spread": {"r²SCAN": 0.049, "LAK": 0.046, "HSE06": 0.038}, "atom_with_the_most_spin_in_its_sphere": {"r²SCAN": "In 2", "LAK": "In 2", "HSE06": "In 2"}, "nuclei,_which_are_any_H_and_the_atoms_with_the_most_spin_or_contact_density": [{"nucleus": "¹H of atom 161", "neighbours_(and_how_many_O_each_metal_has)": "Zn at 1.69 Å (3 O), Zn at 1.75 Å (4 O); nearest O at 2.57 and 2.82 Å", "spin_in_s,_p_and_d": {"r²SCAN": "0.004 0.000 0.000", "LAK": "0.003 0.000 0.000", "HSE06": "0.003 0.000 0.000"}, "isotropic_coupling_MHz": {"r²SCAN": 14.3, "LAK": 11.9, "HSE06": 9.7}, "principal_values_MHz": {"r²SCAN": [13.5, 14.0, 15.4], "LAK": [11.1, 11.6, 13.0], "HSE06": [8.8, 9.3, 10.9]}}, {"nucleus": "¹¹⁵In of atom 2", "neighbours": "O at 2.09, 2.09, 2.28 and 2.34 Å; nearest metal Zn at 3.00 Å", "from_the_defect_Å": 1.6, "in_the_perfect_film": "O at 2.06, 2.09, 2.15, 2.27 and 2.30 Å; nearest metal Zn at 3.02 Å", "moved_from_there_Å": 0.53, "spin_in_s,_p_and_d": {"r²SCAN": "0.105 0.066 0.009", "LAK": "0.114 0.074 0.006", "HSE06": "0.127 0.068 0.011"}, "isotropic_coupling_MHz": {"r²SCAN": 3287, "LAK": 3378, "HSE06": 3608}, "principal_values_MHz": {"r²SCAN": [3214, 3219, 3427], "LAK": [3297, 3304, 3533], "HSE06": [3527, 3533, 3765]}}, {"nucleus": "¹⁷O of atom 109", "neighbours_(and_how_many_O_each_metal_has)": "Zn at 1.90 Å (4 O), Zn at 1.94 Å (4 O), Zn at 2.06 Å (4 O), In at 2.28 Å (4 O)", "from_the_defect_Å": 3.19, "in_the_perfect_film": "Zn at 1.88 Å (4 O), Zn at 1.98 Å (4 O), Zn at 2.01 Å (4 O), In at 2.27 Å (5 O)", "moved_from_there_Å": 0.28, "spin_in_s,_p_and_d": {"r²SCAN": "0.007 0.078 0.000", "LAK": "0.007 0.078 0.000", "HSE06": "0.008 0.081 0.000"}, "isotropic_coupling_MHz": {"r²SCAN": -61.5, "LAK": -63.9, "HSE06": -65.0}, "principal_values_MHz": {"r²SCAN": [-46.3, -46.4, -91.9], "LAK": [-49.7, -49.8, -92.0], "HSE06": [-48.7, -48.9, -97.3]}}, {"nucleus": "¹⁷O of atom 112", "neighbours_(and_how_many_O_each_metal_has)": "Zn at 1.98 Å (5 O), Zn at 2.03 Å (3 O), Ga at 2.05 Å (5 O), In at 2.09 Å (4 O)", "from_the_defect_Å": 2.38, "in_the_perfect_film": "Zn at 1.94 Å (4 O), Zn at 1.94 Å (4 O), In at 2.09 Å (5 O)", "moved_from_there_Å": 1.82, "spin_in_s,_p_and_d": {"r²SCAN": "0.005 0.080 0.000", "LAK": "0.005 0.081 0.000", "HSE06": "0.006 0.081 0.000"}, "isotropic_coupling_MHz": {"r²SCAN": -46.1, "LAK": -49.6, "HSE06": -48.6}, "principal_values_MHz": {"r²SCAN": [-30.4, -30.6, -77.3], "LAK": [-34.8, -35.2, -78.8], "HSE06": [-32.5, -32.7, -80.4]}}, {"nucleus": "⁶⁷Zn of atom 41", "neighbours": "O at 1.91, 1.98 and 2.05 Å; nearest metal In at 3.00 Å", "from_the_defect_Å": 2.16, "in_the_perfect_film": "O at 1.91, 1.93, 2.06 and 2.27 Å; nearest metal Zn at 3.20 Å", "moved_from_there_Å": 0.26, "spin_in_s,_p_and_d": {"r²SCAN": "0.020 0.020 0.011", "LAK": "0.019 0.021 0.012", "HSE06": "0.022 0.021 0.010"}, "isotropic_coupling_MHz": {"r²SCAN": 92, "LAK": 83, "HSE06": 93}, "principal_values_MHz": {"r²SCAN": [86, 89, 102], "LAK": [76, 79, 94], "HSE06": [87, 90, 103]}}, {"nucleus": "¹¹⁵In of atom 11", "neighbours": "O at 2.09, 2.12, 2.14, 2.16 and 2.37 Å; nearest metal Ga at 3.08 Å", "from_the_defect_Å": 4.77, "in_the_perfect_film": "O at 2.07, 2.08, 2.11, 2.25 and 2.33 Å; nearest metal Ga at 3.06 Å", "moved_from_there_Å": 0.13, "spin_in_s,_p_and_d": {"r²SCAN": "0.010 0.004 0.001", "LAK": "0.009 0.004 0.001", "HSE06": "0.009 0.004 0.001"}, "isotropic_coupling_MHz": {"r²SCAN": 316, "LAK": 265, "HSE06": 256}, "principal_values_MHz": {"r²SCAN": [311, 312, 325], "LAK": [259, 260, 274], "HSE06": [252, 252, 265]}}, {"nucleus": "⁶⁷Zn of atom 40", "neighbours": "O at 1.95, 1.98, 2.04 and 2.10 Å; nearest metal Zn at 2.85 Å", "from_the_defect_Å": 3.1, "in_the_perfect_film": "O at 1.94, 1.96, 2.06 and 2.14 Å; nearest metal Zn at 2.86 Å", "moved_from_there_Å": 0.08, "spin_in_s,_p_and_d": {"r²SCAN": "0.001 0.000 0.000", "LAK": "0.001 0.000 0.000", "HSE06": "0.001 0.000 0.000"}, "isotropic_coupling_MHz": {"r²SCAN": 6.3, "LAK": 4.1, "HSE06": 5.1}, "principal_values_MHz": {"r²SCAN": [6.1, 6.2, 6.6], "LAK": [3.9, 4.1, 4.4], "HSE06": [4.9, 5.0, 5.4]}}], "ESR_pattern's_standard_deviation_mT": {"whole": {"r²SCAN": 339.0, "LAK": 347.9, "HSE06": 371.4}, "without_the_nucleus_that_adds_most": {"r²SCAN": 32.7, "LAK": 27.3, "HSE06": 26.5}}, "run_times": ["r²SCAN single point with spin, and hyperfine couplings, in VASP (162 atoms): 2,452 s on 16 vCPUs (AMD EPYC).", "LAK single point with spin, and hyperfine couplings, in VASP (162 atoms): 1,220 s on 16 vCPUs (Intel Xeon).", "HSE06 single point with spin, and hyperfine couplings, in VASP (162 atoms): 3,893 s on 32 vCPUs (AMD EPYC)."]}